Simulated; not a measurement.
{"formula": "KBaCuBr4", "space_group": "P2_1/m", "property": "orbital make-up of the electronic states", "method": {"name": "r²SCAN+rVV10, with Löwdin's projections of the states", "program": "our DFT code", "known_error": "In our tests on 61 crystals, our DFT code and VASP agreed within 0.05 eV on a centre and 1 point on a share nine times in ten, but another choice of orbitals often changes a share by 10 to 60% of itself, and typically moves a centre by 0.1 eV, or by 0.3 for an early metal's d and 0.7 for a metal's p."}, "notes": ["Our DFT code projects the states on free atoms' orbitals, made orthogonal by Löwdin's method, and our own script averages over energy, so counts and shares are approximate.", "A shell's centre is the mean energy of the middle 80% of its filled states, over all its element's atoms, and its marks are the means around their 10% and 90% points. Its count includes its share of the bonds, so a formally empty shell has one too.", "Energies are from the valence-band top, and states are counted down to −12 eV, or −17 for K 3p, Ba 5p and Br 4p. A shell may have gaps between its marks, so its centre is a mean and needn't be a level. Weight in a distant band can pull a mark far out, and the centre too.", "The shares of the highest filled and the lowest empty state are means over any states that are degenerate with them. Those within 0.3 eV can differ, since a flatter band nearby can outweigh that state.", "The empty d shell of Ba is projected on for the shares, and not for the counts.", "The d shell of Ba is wide enough to take in part of the neighbours' states, so its weight in the filled states can be too high.", "These states are calculated without spin–orbit coupling, which would split Ba 5p and Br 4p.", "The remaining notes are on the crystal's structure and ground state.", "r²SCAN binds monovalent Cu in halides too weakly against divalent Cu and the metal, by 0.3 to 0.5 eV for each Cu atom in our tests against measurement. So it makes the real CuCl, CuBr and CuI unstable, and halides with less Cu too stable.", "r²SCAN+rVV10 puts Cu's and Ag's filled d levels too high, so such a compound's gap is typically 1 to 2 eV too narrow, and can close."], "caution": "Some of these results are doubtful; see the notes after them.", "values": {"filled_shells": {"K 3p": {"electrons_per_atom": 6.0, "centre_eV": -13.77, "lower_mark_eV": -13.8, "upper_mark_eV": -13.7}, "Ba 5p": {"electrons_per_atom": 6.0, "centre_eV": -12.97, "lower_mark_eV": -13.4, "upper_mark_eV": -12.8}, "Cu 3d": {"electrons_per_atom": 9.9, "centre_eV": -0.75, "lower_mark_eV": -3.1, "upper_mark_eV": -0.2}, "Br 4p": {"electrons_per_atom": 5.7, "centre_eV": -3.18, "lower_mark_eV": -4.3, "upper_mark_eV": -1.7}}, "shares_within_0.3_eV_of_the_valence_band_top_percent": {"Cu 3d": 72, "Br 4p": 25, "Ba 5d": 1, "the rest": 2}, "shares_within_0.3_eV_of_the_conduction_band_bottom_percent": {"Ba 5d": 29, "Br 4p": 6, "Cu 3d": 1, "the rest": 64}, "shares_of_the_highest_filled_state_percent": {"Cu 3d": 66, "Br 4p": 33, "Ba 5d": 1, "the rest": 1}, "shares_of_the_lowest_empty_state_percent": {"Ba 5d": 7, "Br 4p": 5, "Cu 3d": 1, "the rest": 87}}, "structure": {"cell": {"a": 7.044, "b": 7.207, "c": 9.017, "beta": 108.44}, "sites": [["K", "2e", 0.2461, 0.25, 0.4373], ["Ba", "2e", 0.2664, 0.25, 0.9428], ["Cu", "2e", 0.7298, 0.25, 0.8064], ["Br", "2e", 0.9021, 0.25, 0.0869], ["Br", "2e", 0.9099, 0.25, 0.6209], ["Br", "4f", 0.488, 0.507, 0.7499]], "relaxed_in": "r²SCAN+rVV10", "starting_structure": "a calculated one from the Alexandria database"}, "ground_state": {"method": "r²SCAN+rVV10", "program": "our DFT code", "energy_above_hull_meV_per_atom": 29, "magnetic_order": "none"}, "notes_on_the_results": {"notes": ["The highest energy at which K 3p holds most of the states is −13.72 eV, and the next band begins 0.60 eV above that. The highest energy at which Ba 5p holds most of the states is −12.77 eV, and the next band begins 7.70 eV above that.", "The rest of the states lies in shells that aren't named, such as most elements' outer s, or in no orbital, as between the atoms. At the conduction-band bottom it is so large that the named shells are a poor description. Most metals' empty p shells aren't projected on, so their neighbours' counts and shares take in part of that weight."]}, "run_times": {"this_property": ["Our DFT code, r²SCAN+rVV10 single point with density of states, 2 runs (14 atoms, 48 k-points, 504-point k-mesh for the density of states): 48 to 56 s each on 16 vCPUs (Intel Xeon).", "Of these, the runs added for the analysis of the shells (methods run: r²SCAN+rVV10) used 13 vCPU-minutes.", "Of these, the runs added for the analysis of the band edges (methods run: r²SCAN+rVV10) used 15 vCPU-minutes.", "A calculation may also rest on runs that weren't added for it."]}}